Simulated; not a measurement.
{"material": "In on CdS(10-10)", "family": "semiconductors under one contact", "design": {"semiconductor": "CdS", "face": "(10-10)", "contact": "In"}, "name": "In on CdS(10-10)", "semiconductor": "CdS", "semiconductor_face": "(10-10)", "contact": "In", "contact_structure": "body-centred tetragonal", "contact_space_group": "I4/mmm", "spin": "none, so any magnetic order is left out", "terminating_element": null, "segregated_element": null, "method": "Periodic cells of alternating semiconductor and contact, each with two interfaces and its own orientation of the contact, which takes the strain. The learned potential PET-MAD chose each cell's endings and arrangement. Our DFT code then relaxed all but the semiconductor's middle in r²SCAN (PAW, 480 eV). A barrier joins r²SCAN's Fermi level to the bulk's HSE06 band edges through the electrostatic potential in that middle, with spin–orbit coupling in the valence edge. It and the interface energy are means of the cell's two interfaces. The interface energy is against the bulk semiconductor and the strained contact, whose strain energy is the learned potential's, at the chemical potentials given, which are in the middle of any range that is left free, and against the pure element for any added atoms. That with no reservoir has each cell at the potentials that favour it least, of those that the two crystals allow. A relaxation has settled once its forces are under 0.12 eV/Å and the next step promises under 0.03 eV, or once they are under 0.35 eV/Å and two steps have gained under 0.03 eV.", "check_against_measurements": {"summary": "The calculated electron barriers were compared with 84 published values, for cleanly laid metals and a few silicides on 16 semiconductors, and their difference between two semiconductors under one contact was 0.42 eV off (root mean square), or 0.38 eV without two partly finished cases. Diamond, SiC, GaN and ZnO were then set aside, as their barriers had been 0.6 to 1.2 eV off in separate checks of changing the contact, and on the other eleven it was 0.30 eV off, against 0.58 eV for predicting none, with barriers that were 0.16 eV too low on average, and nearly 0.4 eV on ZnS, ZnTe and CdTe. The difference between two contacts on one III–V crystal was worse than predicting none, and so was that between two nitrides or other such compounds on Si or Ge. On Ge, counting a later comparison, six of the seven contacts that were calculated under 0.35 eV measure 0.49 to 0.60. The ordered alloys, InAs, GaSb, AlSb, AlP, BP, BAs, BeTe, CdSe, the polar faces of CdS, compound contacts on any of these but Si and Ge, hole barriers, interface energies and the effect of changing the face are unchecked.", "properties": {"electron barrier": {"bar": "missed, with an error in a change of 0.42 eV, against a bar of 0.40 and 1.50 for predicting no change, once two partly finished cases are counted", "least_change_taken_as_resolved": "0.45 eV"}}, "failed": {"a barrier's change between two contacts on one III–V crystal": "an error in a change of 0.22 eV, against a bar of 0.40 and 0.17 for predicting no change", "a barrier's change between two nitrides or other such compounds on Si or Ge": "an error in a change of 0.36 eV, against a bar of 0.40 and 0.26 for predicting no change"}}, "notes": ["every interface is clean and at 0 K; the search lets the outer 3 to 4 Å of each crystal mix, which for a reactive metal can take up most or all of the contact, as that may be only 11 Å thick", "the search is short and can miss the lowest arrangement, and the barriers have no image lowering or band bending", "the k-mesh is shifted to leave out the zone's centre, so states at a band's very edge aren't sampled; a negative barrier means that the Fermi level lies in the band, and its size is rough", "VASP supplied the band edges' small steps from the k-mesh to the true extrema, and the spin–orbit shift"], "caution": "Some of these results are doubtful; see the notes after them.", "electron_barrier_eV": 0.05, "hole_barrier_eV": 2.11, "hse06_band_gap_eV": 2.16, "interface_energy_J_per_m2": -0.11, "interface_energy_with_no_reservoir_J_per_m2": 0.51, "values_are": "means over the cells", "cells_without_a_result": 0, "barrier_standard_error_eV": 0.08, "barrier_standard_error_is": "from these cells' scatter", "chemical_potentials_against_the_elements_eV": {"Cd": -0.81, "S": -0.81, "In": 0.0}, "cells": [{"contact_face": "(110)", "contact_strains_percent": [6.7, -1.0], "area_angstrom2": 84.8, "formula": "Cd35In48S44", "electron_barrier_eV": -0.19, "hole_barrier_eV": 2.35, "interface_energy_J_per_m2": -0.16, "rough_electron_barriers_at_the_semiconductors_upper_and_lower_faces_from_the_field_in_its_middle_eV": [-0.26, -0.12], "k_mesh": [4, 4, 1], "largest_force_eV_per_angstrom": 0.064, "relaxation_settled": true, "thickest_mixed_layer_angstrom": 5.6, "contact_atoms": 48, "contact_atoms_over_3.6_angstrom_from_the_semiconductors": 32, "structure_from_the_learned_potential": {"lattice_angstrom": [[4.17, 6.778, 0.0], [-8.341, 6.778, 0.0], [5.312, -1.272, 40.293]], "species": ["S", "In", "In", "In", "In", "In", "In", "In", "In", "In", "In", "In", "S", "In", "In", "S", "S", "S", "In", "S", "Cd", "Cd", "Cd", "S", "S", "S", "S", "S", "Cd", "Cd", "Cd", "Cd", "S", "Cd", "S", "Cd", "S", "Cd", "S", "Cd", "S", "Cd", "S", "Cd", "S", "Cd", "S", "Cd", "S", "Cd", "S", "Cd", "S", "Cd", "S", "Cd", "S", "Cd", "S", "Cd", "S", "Cd", "S", "Cd", "S", "Cd", "S", "Cd", "S", "Cd", "S", "Cd", "S", "Cd", "S", "Cd", "S", "Cd", "S", "Cd", "Cd", "S", "Cd", "S", "S", "S", "Cd", "In", "Cd", "S", "S", "S", "S", "S", "In", "In", "In", "In", "In", "In", "In", "In", "In", "In", "In", "In", "In", "In", "In", "In", "In", "In", "In", "In", "In", "In", "In", "In", "In", "In", "In", "In", "In", "In", "In", "In", "In"], "cartesian_positions_angstrom": [[-1.69, 0.513, -16.876], [-0.943, 4.651, -15.746], [-5.848, 7.81, -16.458], [-4.002, 5.28, -15.975], [1.085, 3.294, -17.861], [-1.964, 10.038, -15.511], [-3.919, 12.953, -15.527], [-2.654, 2.252, -15.114], [-4.774, 10.51, -14.164], [-3.736, 7.77, -14.309], [-0.781, 7.315, -14.562], [0.732, 3.461, -13.793], [-8.713, 7.888, -13.514], [-0.096, 6.91, -11.79], [-4.111, 6.722, -11.733], [-4.175, 4.179, -11.567], [-4.159, 11.129, -11.484], [0.026, 4.266, -11.367], [-0.057, 0.064, -11.314], [1.987, 7.573, -10.17], [-2.018, 10.186, -10.278], [-2.164, 3.439, -10.263], [2.132, 3.454, -10.182], [-2.132, 7.578, -10.199], [-6.233, 7.599, -10.259], [-2.092, 10.963, -7.86], [-2.084, 4.173, -7.837], [2.102, 4.18, -7.784], [2.051, 6.719, -7.718], [-2.095, 6.716, -7.78], [-6.258, 6.724, -7.787], [-4.178, 3.4, -6.6], [-0.029, 7.614, -6.628], [-4.14, 10.143, -6.581], [-4.183, 7.589, -6.645], [-0.011, 3.374, -6.587], [-0.003, 0.818, -6.65], [0.0, 6.781, -4.214], [0.0, 4.226, -4.214], [-4.17, 6.781, -4.214], [-4.17, 4.226, -4.214], [0.0, 0.003, -4.214], [-4.17, 11.004, -4.214], [-2.085, 3.392, -3.01], [2.085, 7.615, -3.01], [-2.085, 10.169, -3.01], [-2.085, 7.615, -3.01], [2.085, 3.392, -3.01], [-6.256, 7.615, -3.01], [2.085, 6.781, -0.602], [2.085, 4.226, -0.602], [-2.085, 6.781, -0.602], [-2.085, 4.226, -0.602], [-6.256, 6.781, -0.602], [-2.085, 11.004, -0.602], [0.0, 3.392, 0.602], [0.0, 0.837, 0.602], [-4.17, 3.392, 0.602], [0.0, 7.615, 0.602], [-4.17, 10.169, 0.602], [-4.17, 7.615, 0.602], [0.0, 0.003, 3.01], [-4.17, 11.004, 3.01], [0.0, 6.781, 3.01], [0.0, 4.226, 3.01], [-4.17, 6.781, 3.01], [-4.17, 4.226, 3.01], [2.085, 3.392, 4.214], [-6.256, 7.615, 4.214], [-2.085, 3.392, 4.214], [2.085, 7.615, 4.214], [-2.085, 10.169, 4.214], [-2.085, 7.615, 4.214], [-6.188, 6.757, 6.574], [-2.07, 10.991, 6.641], [2.026, 6.751, 6.566], [2.079, 4.201, 6.638], [-2.097, 6.779, 6.588], [-2.117, 4.216, 6.644], [-4.161, 10.131, 7.757], [-4.182, 3.359, 7.841], [-0.012, 7.59, 7.823], [-0.023, 3.378, 7.757], [-0.002, 0.791, 7.797], [-4.158, 7.589, 7.876], [-4.165, 11.059, 10.166], [-0.015, 6.796, 10.22], [-0.021, 0.028, 10.173], [-4.14, 6.761, 10.284], [-0.04, 4.198, 10.173], [-4.167, 4.172, 10.288], [-6.33, 7.658, 11.34], [-2.058, 7.669, 11.483], [2.135, 7.559, 11.421], [-2.06, 10.295, 11.807], [-2.031, 3.439, 11.752], [2.026, 3.6, 11.732], [-1.435, 7.195, 14.128], [-6.457, 7.211, 14.103], [-3.07, 11.215, 14.351], [-2.115, 4.462, 14.402], [1.744, 7.252, 14.492], [2.317, 4.25, 14.536], [-0.088, 2.414, 15.04], [-3.994, 8.412, 15.136], [-0.343, 9.779, 15.031], [-1.522, 3.731, 17.409], [-3.596, 6.138, 17.181], [-5.886, 9.167, 17.381], [1.508, 5.38, 17.312], [0.083, 8.989, 17.858], [-2.039, 11.416, 17.152], [4.115, 7.028, 17.206], [0.482, 2.934, 19.687], [-0.925, 6.334, 18.96], [-2.958, 8.87, 18.715], [-4.597, 11.419, 19.598], [2.236, 7.741, 19.638], [-0.375, 10.561, 20.388], [-6.236, 6.716, 19.476], [-5.493, 9.506, 21.855], [1.268, 5.519, 21.476], [1.3, 8.702, 22.47], [-2.722, 11.734, 22.275], [4.411, 7.67, 22.102], [-1.656, 4.604, 21.438], [-3.714, 6.864, 21.04]]}, "structure_relaxed_in_r2scan": {"lattice_angstrom": [[4.17, 6.778, 0.0], [-8.341, 6.778, 0.0], [5.402, -1.238, 40.374]], "species": ["S", "In", "In", "In", "In", "In", "In", "In", "In", "In", "In", "In", "S", "In", "In", "S", "S", "S", "In", "S", "Cd", "Cd", "Cd", "S", "S", "S", "S", "S", "Cd", "Cd", "Cd", "Cd", "S", "Cd", "S", "Cd", "S", "Cd", "S", "Cd", "S", "Cd", "S", "Cd", "S", "Cd", "S", "Cd", "S", "Cd", "S", "Cd", "S", "Cd", "S", "Cd", "S", "Cd", "S", "Cd", "S", "Cd", "S", "Cd", "S", "Cd", "S", "Cd", "S", "Cd", "S", "Cd", "S", "Cd", "S", "Cd", "S", "Cd", "S", "Cd", "Cd", "S", "Cd", "S", "S", "S", "Cd", "In", "Cd", "S", "S", "S", "S", "S", "In", "In", "In", "In", "In", "In", "In", "In", "In", "In", "In", "In", "In", "In", "In", "In", "In", "In", "In", "In", "In", "In", "In", "In", "In", "In", "In", "In", "In", "In", "In", "In", "In"], "cartesian_positions_angstrom": [[-1.69, 0.508, -16.912], [-0.973, 4.627, -15.829], [-5.866, 7.772, -16.478], [-3.996, 5.282, -16.062], [1.101, 3.329, -17.759], [-1.95, 10.036, -15.549], [-3.94, 12.948, -15.546], [-2.563, 2.153, -15.056], [-4.732, 10.578, -14.084], [-3.772, 7.839, -14.349], [-0.819, 7.287, -14.633], [0.742, 3.539, -13.82], [-8.612, 7.903, -13.522], [-0.102, 6.921, -11.812], [-4.127, 6.752, -11.756], [-4.172, 4.209, -11.558], [-4.154, 11.146, -11.405], [0.031, 4.291, -11.345], [-0.05, 0.089, -11.313], [1.998, 7.609, -10.188], [-2.002, 10.186, -10.285], [-2.148, 3.456, -10.294], [2.114, 3.462, -10.18], [-2.143, 7.601, -10.205], [-6.233, 7.623, -10.24], [-2.086, 10.982, -7.843], [-2.085, 4.192, -7.832], [2.098, 4.21, -7.764], [2.054, 6.756, -7.766], [-2.095, 6.736, -7.82], [-6.253, 6.745, -7.807], [-4.173, 3.395, -6.624], [-0.028, 7.615, -6.609], [-4.14, 10.146, -6.608], [-4.177, 7.597, -6.62], [-0.015, 3.374, -6.615], [-0.002, 0.821, -6.627], [0.0, 6.781, -4.214], [0.0, 4.226, -4.214], [-4.17, 6.781, -4.214], [-4.17, 4.226, -4.214], [0.0, 0.003, -4.214], [-4.17, 11.004, -4.214], [-2.085, 3.392, -3.01], [2.085, 7.615, -3.01], [-2.085, 10.169, -3.01], [-2.085, 7.615, -3.01], [2.085, 3.392, -3.01], [-6.256, 7.615, -3.01], [2.085, 6.781, -0.602], [2.085, 4.226, -0.602], [-2.085, 6.781, -0.602], [-2.085, 4.226, -0.602], [-6.256, 6.781, -0.602], [-2.085, 11.004, -0.602], [0.0, 3.392, 0.602], [0.0, 0.837, 0.602], [-4.17, 3.392, 0.602], [0.0, 7.615, 0.602], [-4.17, 10.169, 0.602], [-4.17, 7.615, 0.602], [0.0, 0.003, 3.01], [-4.17, 11.004, 3.01], [0.0, 6.781, 3.01], [0.0, 4.226, 3.01], [-4.17, 6.781, 3.01], [-4.17, 4.226, 3.01], [2.085, 3.392, 4.214], [-6.256, 7.615, 4.214], [-2.085, 3.392, 4.214], [2.085, 7.615, 4.214], [-2.085, 10.169, 4.214], [-2.085, 7.615, 4.214], [-6.203, 6.764, 6.608], [-2.074, 11.002, 6.61], [2.047, 6.758, 6.598], [2.075, 4.215, 6.607], [-2.095, 6.774, 6.614], [-2.114, 4.221, 6.616], [-4.166, 10.152, 7.772], [-4.184, 3.386, 7.86], [-0.007, 7.616, 7.792], [-0.02, 3.417, 7.801], [-0.0, 0.833, 7.782], [-4.16, 7.61, 7.845], [-4.167, 11.112, 10.131], [0.017, 6.825, 10.216], [-0.019, 0.068, 10.174], [-4.128, 6.779, 10.285], [-0.043, 4.243, 10.184], [-4.185, 4.212, 10.27], [-6.312, 7.734, 11.278], [-2.045, 7.751, 11.391], [2.148, 7.605, 11.386], [-2.103, 10.372, 11.801], [-2.058, 3.465, 11.742], [2.04, 3.685, 11.729], [-1.489, 7.298, 14.028], [-6.421, 7.235, 14.017], [-3.09, 11.215, 14.425], [-2.054, 4.5, 14.437], [1.513, 7.31, 14.846], [2.299, 3.976, 14.639], [-0.206, 2.25, 15.012], [-3.992, 8.28, 15.3], [-0.388, 9.903, 15.08], [-1.305, 3.781, 17.448], [-3.517, 5.859, 17.171], [-6.046, 9.202, 17.493], [1.474, 5.415, 17.234], [0.182, 9.084, 17.883], [-2.088, 11.414, 17.305], [4.214, 6.916, 17.306], [0.391, 2.813, 19.854], [-0.872, 6.503, 19.043], [-3.075, 8.751, 18.404], [-4.702, 11.333, 19.599], [2.222, 7.618, 19.602], [-0.336, 10.555, 20.442], [-6.094, 6.75, 19.597], [-5.449, 9.404, 21.913], [1.236, 5.507, 21.523], [1.405, 8.635, 22.436], [-2.614, 11.775, 22.29], [4.423, 7.64, 22.166], [-1.69, 4.616, 21.316], [-3.55, 7.017, 21.094]]}}, {"contact_face": "(101)", "contact_strains_percent": [4.9, 4.5], "area_angstrom2": 84.8, "formula": "Cd33In48S42", "electron_barrier_eV": 0.18, "hole_barrier_eV": 1.99, "interface_energy_J_per_m2": -0.17, "k_mesh": [4, 2, 1], "largest_force_eV_per_angstrom": 0.075, "relaxation_settled": true, "thickest_mixed_layer_angstrom": 2.9, "contact_atoms": 48, "contact_atoms_over_3.6_angstrom_from_the_semiconductors": 30, "structure_from_the_learned_potential": {"lattice_angstrom": [[0.0, 6.778, 0.0], [-12.511, 0.0, 0.0], [1.649, 1.098, 38.255]], "species": ["In", "In", "In", "In", "In", "In", "In", "In", "S", "In", "S", "In", "In", "In", "In", "In", "In", "In", "S", "S", "S", "S", "Cd", "S", "S", "Cd", "Cd", "S", "S", "S", "Cd", "Cd", "Cd", "Cd", "S", "Cd", "S", "Cd", "S", "Cd", "S", "Cd", "S", "Cd", "S", "Cd", "S", "Cd", "S", "Cd", "S", "Cd", "S", "Cd", "S", "Cd", "S", "Cd", "S", "Cd", "S", "Cd", "S", "Cd", "S", "Cd", "S", "Cd", "S", "Cd", "S", "Cd", "S", "Cd", "S", "Cd", "S", "Cd", "S", "Cd", "S", "S", "Cd", "Cd", "Cd", "S", "S", "In", "S", "S", "S", "In", "In", "S", "In", "In", "In", "In", "In", "In", "In", "In", "In", "In", "In", "In", "In", "In", "In", "In", "In", "In", "In", "In", "In", "In", "In", "In", "In", "In", "In", "In", "In"], "cartesian_positions_angstrom": [[-4.104, 0.456, -16.595], [-1.399, 5.644, -16.735], [-2.489, 2.917, -17.037], [-8.176, 3.183, -16.235], [-11.735, 0.982, -16.158], [-11.235, 4.241, -15.878], [-8.165, 6.858, -16.193], [-5.825, 4.934, -15.727], [-10.14, 6.261, -14.605], [-6.017, 0.691, -14.011], [-2.146, 2.744, -14.296], [-2.19, 0.085, -14.089], [-4.633, 3.26, -13.72], [-9.004, 2.485, -13.508], [-12.101, 2.687, -13.447], [-8.25, 0.143, -11.799], [-12.532, 0.194, -11.848], [-4.139, 0.045, -11.74], [-8.33, 4.301, -11.522], [-12.476, 4.358, -11.397], [-4.214, 4.209, -11.342], [-10.406, 0.8, -10.294], [-2.047, 3.38, -10.235], [-6.212, 0.792, -10.188], [-2.096, 0.797, -10.226], [-6.358, 3.374, -10.169], [-10.37, 3.423, -10.194], [-2.083, 4.2, -7.839], [-6.268, 4.199, -7.794], [-10.423, 4.206, -7.811], [-10.43, -0.02, -7.856], [-6.256, -0.03, -7.759], [-2.081, 6.751, -7.78], [-8.351, 3.37, -6.584], [-8.36, 0.818, -6.64], [-4.163, 3.386, -6.602], [-4.162, 0.83, -6.625], [-12.517, 3.383, -6.6], [-12.497, 0.825, -6.645], [-4.17, 0.003, -4.214], [-4.17, 4.226, -4.214], [-12.511, 0.003, -4.214], [-12.511, 4.226, -4.214], [-8.341, 0.003, -4.214], [-8.341, 4.226, -4.214], [-6.256, 3.392, -3.01], [-6.256, 0.837, -3.01], [-2.085, 3.392, -3.01], [-2.085, 0.837, -3.01], [-10.426, 3.392, -3.01], [-10.426, 0.837, -3.01], [-2.085, 0.003, -0.602], [-2.085, 4.226, -0.602], [-10.426, 0.003, -0.602], [-10.426, 4.226, -0.602], [-6.256, 0.003, -0.602], [-6.256, 4.226, -0.602], [-4.17, 3.392, 0.602], [-4.17, 0.837, 0.602], [-12.511, 3.392, 0.602], [-12.511, 0.837, 0.602], [-8.341, 3.392, 0.602], [-8.341, 0.837, 0.602], [-12.511, 0.003, 3.01], [-12.511, 4.226, 3.01], [-8.341, 0.003, 3.01], [-8.341, 4.226, 3.01], [-4.17, 0.003, 3.01], [-4.17, 4.226, 3.01], [-2.085, 3.392, 4.214], [-2.085, 0.837, 4.214], [-10.426, 3.392, 4.214], [-10.426, 0.837, 4.214], [-6.256, 3.392, 4.214], [-6.256, 0.837, 4.214], [-10.39, -0.003, 6.571], [-10.42, 4.225, 6.617], [-6.282, 0.03, 6.628], [-6.25, 4.243, 6.643], [-2.083, -0.04, 6.579], [-2.088, 4.196, 6.623], [-12.5, 0.771, 7.794], [-12.504, 3.326, 7.738], [-8.341, 3.452, 7.844], [-4.172, 3.393, 7.813], [-4.142, 0.817, 7.846], [-8.375, 0.886, 7.862], [-11.949, -0.02, 10.222], [-12.45, 4.173, 10.134], [-8.43, 4.485, 10.2], [-4.066, 4.304, 10.216], [-4.22, 0.15, 10.349], [-8.96, 0.324, 10.395], [-1.794, 0.861, 11.188], [-10.353, 2.993, 11.495], [-6.292, 3.855, 11.639], [-1.964, 3.553, 11.765], [-6.532, 1.028, 11.766], [-1.44, 6.094, 13.347], [-6.105, 5.702, 13.858], [-8.604, 3.884, 14.31], [-8.636, 0.815, 14.11], [-11.899, 2.918, 14.226], [-3.599, 6.102, 15.324], [-5.196, 2.023, 14.374], [-11.0, 5.911, 13.422], [-2.441, 3.016, 14.873], [-4.835, 4.241, 17.332], [-1.279, 4.571, 17.353], [-10.674, 5.18, 16.452], [-7.004, 2.038, 16.789], [-3.559, 1.403, 17.527], [-0.395, 7.332, 15.983], [-10.129, 2.044, 16.68], [-7.539, 5.676, 16.672], [-2.767, 5.968, 19.701], [-11.022, 3.796, 19.219], [-8.206, 5.118, 19.667], [-4.312, 3.332, 20.182], [-0.805, 1.662, 18.863], [-10.546, 6.984, 19.063], [-8.194, 2.132, 19.578], [-5.791, 6.855, 19.165]]}, "structure_relaxed_in_r2scan": {"lattice_angstrom": [[0.0, 6.778, 0.0], [-12.511, 0.0, 0.0], [1.538, 1.118, 38.266]], "species": ["In", "In", "In", "In", "In", "In", "In", "In", "S", "In", "S", "In", "In", "In", "In", "In", "In", "In", "S", "S", "S", "S", "Cd", "S", "S", "Cd", "Cd", "S", "S", "S", "Cd", "Cd", "Cd", "Cd", "S", "Cd", "S", "Cd", "S", "Cd", "S", "Cd", "S", "Cd", "S", "Cd", "S", "Cd", "S", "Cd", "S", "Cd", "S", "Cd", "S", "Cd", "S", "Cd", "S", "Cd", "S", "Cd", "S", "Cd", "S", "Cd", "S", "Cd", "S", "Cd", "S", "Cd", "S", "Cd", "S", "Cd", "S", "Cd", "S", "Cd", "S", "S", "Cd", "Cd", "Cd", "S", "S", "In", "S", "S", "S", "In", "In", "S", "In", "In", "In", "In", "In", "In", "In", "In", "In", "In", "In", "In", "In", "In", "In", "In", "In", "In", "In", "In", "In", "In", "In", "In", "In", "In", "In", "In", "In"], "cartesian_positions_angstrom": [[-4.069, 0.496, -16.628], [-1.409, 5.658, -16.788], [-2.28, 2.847, -16.875], [-8.182, 3.101, -16.272], [-11.771, 1.028, -16.289], [-11.23, 4.26, -15.931], [-8.21, 6.836, -16.223], [-5.838, 4.939, -15.861], [-10.214, 6.333, -14.665], [-6.053, 0.768, -14.11], [-2.106, 2.73, -14.146], [-2.214, 0.054, -14.078], [-4.617, 3.316, -13.772], [-8.986, 2.525, -13.492], [-12.078, 2.751, -13.383], [-8.29, 0.138, -11.82], [-12.532, 0.175, -11.875], [-4.172, 0.059, -11.75], [-8.342, 4.314, -11.476], [-12.475, 4.375, -11.323], [-4.248, 4.22, -11.343], [-10.414, 0.809, -10.272], [-2.078, 3.374, -10.262], [-6.238, 0.79, -10.192], [-2.104, 0.812, -10.231], [-6.352, 3.36, -10.168], [-10.379, 3.41, -10.174], [-2.093, 4.204, -7.836], [-6.269, 4.202, -7.778], [-10.426, 4.209, -7.777], [-10.435, -0.016, -7.866], [-6.259, -0.025, -7.788], [-2.082, 6.757, -7.825], [-8.348, 3.358, -6.595], [-8.36, 0.813, -6.621], [-4.162, 3.371, -6.617], [-4.164, 0.82, -6.613], [-12.532, 3.373, -6.618], [-12.508, 0.82, -6.626], [-4.17, 0.003, -4.214], [-4.17, 4.226, -4.214], [-12.511, 0.003, -4.214], [-12.511, 4.226, -4.214], [-8.341, 0.003, -4.214], [-8.341, 4.226, -4.214], [-6.256, 3.392, -3.01], [-6.256, 0.837, -3.01], [-2.085, 3.392, -3.01], [-2.085, 0.837, -3.01], [-10.426, 3.392, -3.01], [-10.426, 0.837, -3.01], [-2.085, 0.003, -0.602], [-2.085, 4.226, -0.602], [-10.426, 0.003, -0.602], [-10.426, 4.226, -0.602], [-6.256, 0.003, -0.602], [-6.256, 4.226, -0.602], [-4.17, 3.392, 0.602], [-4.17, 0.837, 0.602], [-12.511, 3.392, 0.602], [-12.511, 0.837, 0.602], [-8.341, 3.392, 0.602], [-8.341, 0.837, 0.602], [-12.511, 0.003, 3.01], [-12.511, 4.226, 3.01], [-8.341, 0.003, 3.01], [-8.341, 4.226, 3.01], [-4.17, 0.003, 3.01], [-4.17, 4.226, 3.01], [-2.085, 3.392, 4.214], [-2.085, 0.837, 4.214], [-10.426, 3.392, 4.214], [-10.426, 0.837, 4.214], [-6.256, 3.392, 4.214], [-6.256, 0.837, 4.214], [-10.41, -0.001, 6.593], [-10.433, 4.227, 6.599], [-6.288, 0.015, 6.646], [-6.24, 4.236, 6.62], [-2.07, -0.039, 6.609], [-2.083, 4.193, 6.609], [-12.498, 0.76, 7.81], [-12.51, 3.312, 7.768], [-8.343, 3.45, 7.832], [-4.164, 3.392, 7.833], [-4.153, 0.822, 7.814], [-8.376, 0.892, 7.833], [-11.97, -0.069, 10.287], [-12.439, 4.115, 10.162], [-8.385, 4.532, 10.14], [-4.035, 4.295, 10.217], [-4.23, 0.132, 10.323], [-8.981, 0.352, 10.38], [-1.84, 0.846, 11.137], [-10.253, 3.096, 11.525], [-6.282, 3.873, 11.633], [-1.939, 3.488, 11.782], [-6.527, 1.034, 11.788], [-1.424, 6.139, 13.331], [-5.983, 5.698, 13.862], [-8.505, 3.857, 14.411], [-8.564, 0.766, 14.202], [-11.825, 2.863, 14.201], [-3.496, 6.032, 15.394], [-5.206, 2.072, 14.415], [-10.955, 5.917, 13.423], [-2.402, 2.993, 14.832], [-4.947, 4.302, 17.329], [-1.278, 4.516, 17.305], [-10.735, 5.188, 16.438], [-7.023, 2.042, 16.84], [-3.653, 1.445, 17.482], [-0.465, 7.372, 16.05], [-10.178, 2.038, 16.7], [-7.598, 5.727, 16.675], [-2.709, 5.912, 19.716], [-11.044, 3.814, 19.22], [-8.214, 5.222, 19.657], [-4.413, 3.322, 20.118], [-0.904, 1.677, 18.879], [-10.614, 6.981, 19.036], [-8.238, 2.197, 19.582], [-5.768, 6.877, 19.182]]}}, {"contact_face": "(101)", "contact_strains_percent": [1.6, -4.0], "area_angstrom2": 113.1, "formula": "Cd49In57S59", "electron_barrier_eV": 0.08, "hole_barrier_eV": 2.08, "interface_energy_J_per_m2": -0.09, "k_mesh": [4, 2, 1], "largest_force_eV_per_angstrom": 0.041, "relaxation_settled": true, "thickest_mixed_layer_angstrom": 2.5, "contact_atoms": 57, "contact_atoms_over_3.6_angstrom_from_the_semiconductors": 38, "structure_from_the_learned_potential": {"lattice_angstrom": [[0.0, 6.778, 0.0], [-16.681, 0.0, 0.0], [-5.951, 0.699, 38.62]], "species": ["In", "In", "In", "In", "In", "In", "In", "In", "In", "In", "In", "In", "In", "S", "In", "In", "In", "In", "In", "In", "In", "In", "S", "In", "In", "In", "S", "S", "S", "S", "Cd", "S", "S", "Cd", "S", "Cd", "Cd", "Cd", "S", "S", "S", "S", "Cd", "Cd", "Cd", "S", "Cd", "Cd", "S", "Cd", "S", "Cd", "S", "Cd", "S", "Cd", "S", "Cd", "S", "Cd", "S", "Cd", "S", "Cd", "S", "Cd", "S", "Cd", "S", "Cd", "S", "Cd", "S", "Cd", "S", "Cd", "S", "Cd", "S", "Cd", "S", "Cd", "S", "Cd", "S", "Cd", "S", "Cd", "S", "Cd", "S", "Cd", "S", "Cd", "S", "Cd", "S", "Cd", "S", "Cd", "S", "Cd", "S", "Cd", "S", "Cd", "S", "Cd", "S", "Cd", "S", "Cd", "Cd", "Cd", "Cd", "S", "S", "S", "S", "S", "Cd", "S", "S", "Cd", "Cd", "S", "Cd", "S", "S", "S", "S", "In", "In", "In", "In", "In", "In", "In", "In", "S", "In", "In", "In", "In", "In", "In", "In", "In", "In", "In", "In", "In", "In", "In", "In", "In", "In", "In", "In", "In", "In", "In", "In", "In", "In"], "cartesian_positions_angstrom": [[-10.504, 3.81, -17.677], [-1.795, 1.595, -17.365], [-10.679, 0.772, -17.15], [-2.241, 5.076, -16.781], [-13.486, 2.112, -16.77], [-4.817, 0.05, -17.207], [-7.522, 4.95, -17.038], [-15.878, -0.055, -17.512], [-16.076, 3.635, -16.483], [-4.722, 3.219, -16.931], [-7.565, 1.758, -16.774], [-13.214, 5.126, -16.029], [-9.948, 5.439, -15.089], [-2.482, 5.502, -14.146], [-13.455, 0.633, -14.241], [-6.221, 6.645, -14.407], [-9.224, 1.421, -14.143], [-1.874, 1.387, -14.382], [-16.693, 4.744, -13.92], [-11.684, 3.192, -14.052], [-7.34, 3.774, -14.009], [-4.228, 3.266, -13.73], [-16.081, 0.518, -13.661], [-8.308, 0.119, -11.715], [-4.263, 0.198, -11.979], [-12.482, 0.017, -11.661], [-16.634, 4.239, -11.37], [-8.318, 4.316, -11.44], [-12.431, 4.177, -11.558], [-4.227, 4.313, -11.316], [-16.596, 0.082, -11.171], [-10.445, 0.772, -10.246], [-2.162, 0.835, -10.312], [-10.388, 3.387, -10.239], [-6.335, 0.843, -10.218], [-2.106, 3.403, -10.234], [-14.493, 3.386, -10.247], [-6.304, 3.418, -10.138], [-14.42, 0.815, -10.096], [-10.426, 4.177, -7.844], [-2.068, 4.219, -7.837], [-14.584, 4.182, -7.84], [-6.27, -0.008, -7.797], [-2.126, -0.002, -7.869], [-10.433, 6.72, -7.79], [-6.259, 4.224, -7.76], [-14.585, 6.723, -7.684], [-8.349, 3.377, -6.586], [-8.364, 0.824, -6.639], [-4.144, 3.396, -6.6], [-4.178, 0.84, -6.643], [-16.678, 3.381, -6.601], [-16.715, 0.82, -6.65], [-12.51, 3.384, -6.593], [-12.484, 0.831, -6.61], [-4.17, 0.003, -4.214], [-4.17, 4.226, -4.214], [-16.681, 0.003, -4.214], [-16.681, 4.226, -4.214], [-12.511, 0.003, -4.214], [-12.511, 4.226, -4.214], [-8.341, 0.003, -4.214], [-8.341, 4.226, -4.214], [-6.256, 3.392, -3.01], [-6.256, 0.837, -3.01], [-2.085, 3.392, -3.01], [-2.085, 0.837, -3.01], [-14.596, 3.392, -3.01], [-14.596, 0.837, -3.01], [-10.426, 3.392, -3.01], [-10.426, 0.837, -3.01], [-2.085, 0.003, -0.602], [-2.085, 4.226, -0.602], [-14.596, 0.003, -0.602], [-14.596, 4.226, -0.602], [-10.426, 0.003, -0.602], [-10.426, 4.226, -0.602], [-6.256, 0.003, -0.602], [-6.256, 4.226, -0.602], [-4.17, 3.392, 0.602], [-4.17, 0.837, 0.602], [-16.681, 3.392, 0.602], [-16.681, 0.837, 0.602], [-12.511, 3.392, 0.602], [-12.511, 0.837, 0.602], [-8.341, 3.392, 0.602], [-8.341, 0.837, 0.602], [-16.681, 0.003, 3.01], [-16.681, 4.226, 3.01], [-12.511, 0.003, 3.01], [-12.511, 4.226, 3.01], [-8.341, 0.003, 3.01], [-8.341, 4.226, 3.01], [-4.17, 0.003, 3.01], [-4.17, 4.226, 3.01], [-2.085, 3.392, 4.214], [-2.085, 0.837, 4.214], [-14.596, 3.392, 4.214], [-14.596, 0.837, 4.214], [-10.426, 3.392, 4.214], [-10.426, 0.837, 4.214], [-6.256, 3.392, 4.214], [-6.256, 0.837, 4.214], [-14.629, -0.013, 6.579], [-14.615, 4.212, 6.633], [-10.392, -0.014, 6.584], [-10.411, 4.211, 6.627], [-6.271, -0.007, 6.596], [-6.248, 4.213, 6.642], [-2.064, -0.019, 6.592], [-2.086, 4.2, 6.666], [-8.334, 3.343, 7.778], [-12.512, 3.36, 7.739], [-16.675, 3.354, 7.837], [-4.179, 3.369, 7.84], [-4.165, 0.819, 7.783], [-12.511, 0.821, 7.73], [-16.677, 0.803, 7.844], [-8.342, 0.796, 7.864], [-8.364, 4.172, 10.206], [-4.148, 0.024, 10.156], [-12.519, 4.212, 10.169], [0.045, 4.182, 10.273], [-16.556, 6.783, 10.252], [-12.586, 0.054, 10.105], [-4.218, 4.195, 10.3], [-8.402, -0.021, 10.272], [-2.027, 0.856, 11.395], [-6.255, 0.901, 11.375], [-14.535, 0.886, 11.519], [-10.522, 0.903, 11.43], [-10.449, 3.482, 11.57], [-14.597, 3.418, 11.646], [-6.246, 3.506, 11.831], [-2.144, 3.43, 11.889], [-2.485, 5.921, 13.434], [-5.232, 0.068, 13.702], [-13.581, 4.539, 14.088], [-12.116, 0.287, 13.614], [-4.209, 2.458, 13.977], [-10.353, 4.539, 14.16], [-7.339, 4.631, 14.281], [-16.731, 3.899, 14.346], [-2.286, 2.469, 15.808], [-12.031, 2.406, 15.582], [-0.704, 6.697, 15.679], [-8.998, 2.789, 16.164], [-5.618, 3.177, 16.187], [-7.273, 0.396, 15.87], [-14.933, 2.439, 16.391], [-10.261, 6.645, 16.25], [-14.48, 6.165, 16.396], [-3.369, 5.32, 16.708], [-5.138, 0.653, 17.972], [-5.704, 4.535, 19.129], [-8.663, 3.792, 18.86], [-11.423, 2.223, 18.602], [-8.133, 0.176, 18.87], [-11.187, 5.669, 18.917], [-13.908, 4.248, 18.798], [-0.443, 1.344, 18.432], [-14.166, 0.848, 19.25], [-0.287, 4.498, 17.914], [-3.145, 2.767, 18.866], [-2.451, -0.663, 19.619]]}, "structure_relaxed_in_r2scan": {"lattice_angstrom": [[0.0, 6.778, 0.0], [-16.681, 0.0, 0.0], [-5.948, 0.725, 38.601]], "species": ["In", "In", "In", "In", "In", "In", "In", "In", "In", "In", "In", "In", "In", "S", "In", "In", "In", "In", "In", "In", "In", "In", "S", "In", "In", "In", "S", "S", "S", "S", "Cd", "S", "S", "Cd", "S", "Cd", "Cd", "Cd", "S", "S", "S", "S", "Cd", "Cd", "Cd", "S", "Cd", "Cd", "S", "Cd", "S", "Cd", "S", "Cd", "S", "Cd", "S", "Cd", "S", "Cd", "S", "Cd", "S", "Cd", "S", "Cd", "S", "Cd", "S", "Cd", "S", "Cd", "S", "Cd", "S", "Cd", "S", "Cd", "S", "Cd", "S", "Cd", "S", "Cd", "S", "Cd", "S", "Cd", "S", "Cd", "S", "Cd", "S", "Cd", "S", "Cd", "S", "Cd", "S", "Cd", "S", "Cd", "S", "Cd", "S", "Cd", "S", "Cd", "S", "Cd", "S", "Cd", "Cd", "Cd", "Cd", "S", "S", "S", "S", "S", "Cd", "S", "S", "Cd", "Cd", "S", "Cd", "S", "S", "S", "S", "In", "In", "In", "In", "In", "In", "In", "In", "S", "In", "In", "In", "In", "In", "In", "In", "In", "In", "In", "In", "In", "In", "In", "In", "In", "In", "In", "In", "In", "In", "In", "In", "In", "In"], "cartesian_positions_angstrom": [[-10.31, 3.833, -17.802], [-1.7, 1.576, -17.472], [-10.826, 0.846, -17.009], [-2.209, 5.06, -16.745], [-13.607, 2.185, -16.777], [-4.737, 0.038, -17.254], [-7.318, 4.933, -17.069], [-15.752, -0.049, -17.501], [-16.072, 3.757, -16.453], [-4.656, 3.2, -17.004], [-7.454, 1.709, -16.749], [-13.158, 5.207, -16.16], [-9.896, 5.369, -15.154], [-2.534, 5.548, -14.138], [-13.505, 0.621, -14.258], [-6.246, 6.668, -14.487], [-9.181, 1.445, -14.219], [-1.815, 1.376, -14.489], [-16.772, 4.695, -13.837], [-11.747, 3.196, -14.134], [-7.372, 3.853, -13.949], [-4.275, 3.159, -13.736], [-16.1, 0.492, -13.625], [-8.344, 0.17, -11.72], [-4.291, 0.169, -12.02], [-12.519, 0.017, -11.662], [-16.655, 4.283, -11.286], [-8.32, 4.368, -11.394], [-12.458, 4.181, -11.568], [-4.233, 4.318, -11.332], [-16.617, 0.122, -11.136], [-10.468, 0.793, -10.252], [-2.196, 0.846, -10.304], [-10.409, 3.395, -10.272], [-6.365, 0.865, -10.225], [-2.138, 3.405, -10.225], [-14.494, 3.394, -10.245], [-6.293, 3.43, -10.144], [-14.429, 0.832, -10.071], [-10.432, 4.185, -7.851], [-2.08, 4.227, -7.812], [-14.582, 4.197, -7.818], [-6.29, 0.002, -7.832], [-2.14, 0.004, -7.884], [-10.431, 6.731, -7.822], [-6.265, 4.234, -7.75], [-14.59, 6.736, -7.685], [-8.359, 3.374, -6.606], [-8.373, 0.827, -6.619], [-4.156, 3.383, -6.612], [-4.196, 0.832, -6.63], [-16.682, 3.378, -6.619], [-16.726, 0.822, -6.633], [-12.504, 3.378, -6.608], [-12.48, 0.829, -6.596], [-4.17, 0.003, -4.214], [-4.17, 4.226, -4.214], [-16.681, 0.003, -4.214], [-16.681, 4.226, -4.214], [-12.511, 0.003, -4.214], [-12.511, 4.226, -4.214], [-8.341, 0.003, -4.214], [-8.341, 4.226, -4.214], [-6.256, 3.392, -3.01], [-6.256, 0.837, -3.01], [-2.085, 3.392, -3.01], [-2.085, 0.837, -3.01], [-14.596, 3.392, -3.01], [-14.596, 0.837, -3.01], [-10.426, 3.392, -3.01], [-10.426, 0.837, -3.01], [-2.085, 0.003, -0.602], [-2.085, 4.226, -0.602], [-14.596, 0.003, -0.602], [-14.596, 4.226, -0.602], [-10.426, 0.003, -0.602], [-10.426, 4.226, -0.602], [-6.256, 0.003, -0.602], [-6.256, 4.226, -0.602], [-4.17, 3.392, 0.602], [-4.17, 0.837, 0.602], [-16.681, 3.392, 0.602], [-16.681, 0.837, 0.602], [-12.511, 3.392, 0.602], [-12.511, 0.837, 0.602], [-8.341, 3.392, 0.602], [-8.341, 0.837, 0.602], [-16.681, 0.003, 3.01], [-16.681, 4.226, 3.01], [-12.511, 0.003, 3.01], [-12.511, 4.226, 3.01], [-8.341, 0.003, 3.01], [-8.341, 4.226, 3.01], [-4.17, 0.003, 3.01], [-4.17, 4.226, 3.01], [-2.085, 3.392, 4.214], [-2.085, 0.837, 4.214], [-14.596, 3.392, 4.214], [-14.596, 0.837, 4.214], [-10.426, 3.392, 4.214], [-10.426, 0.837, 4.214], [-6.256, 3.392, 4.214], [-6.256, 0.837, 4.214], [-14.633, -0.026, 6.593], [-14.619, 4.205, 6.621], [-10.374, -0.02, 6.599], [-10.394, 4.212, 6.608], [-6.26, -0.014, 6.615], [-6.24, 4.209, 6.631], [-2.063, -0.026, 6.612], [-2.077, 4.196, 6.657], [-8.323, 3.344, 7.804], [-12.502, 3.362, 7.73], [-16.675, 3.356, 7.881], [-4.171, 3.378, 7.874], [-4.159, 0.824, 7.791], [-12.506, 0.822, 7.698], [-16.674, 0.801, 7.846], [-8.329, 0.798, 7.862], [-8.349, 4.185, 10.213], [-4.129, 0.041, 10.19], [-12.467, 4.22, 10.136], [0.079, 4.175, 10.302], [-16.563, 6.764, 10.269], [-12.533, 0.052, 10.079], [-4.207, 4.219, 10.309], [-8.365, -0.014, 10.298], [-2.01, 0.905, 11.388], [-6.234, 0.935, 11.393], [-14.498, 0.865, 11.47], [-10.495, 0.897, 11.409], [-10.418, 3.457, 11.561], [-14.514, 3.411, 11.613], [-6.214, 3.532, 11.872], [-2.162, 3.477, 11.957], [-2.408, 6.015, 13.5], [-5.23, 0.113, 13.746], [-13.724, 4.443, 14.146], [-12.255, 0.234, 13.578], [-4.224, 2.499, 13.965], [-10.474, 4.52, 14.166], [-7.419, 4.671, 14.286], [-16.763, 3.984, 14.603], [-2.365, 2.476, 15.826], [-12.018, 2.357, 15.559], [-0.494, 6.914, 15.649], [-9.018, 2.782, 16.149], [-5.739, 3.144, 16.221], [-7.298, 0.37, 15.954], [-14.92, 2.314, 16.447], [-10.286, 6.607, 16.196], [-14.216, 6.158, 16.483], [-3.379, 5.358, 16.66], [-5.112, 0.632, 18.023], [-5.801, 4.52, 19.11], [-8.763, 3.797, 18.843], [-11.455, 2.25, 18.603], [-8.136, 0.096, 18.936], [-11.274, 5.733, 18.837], [-13.86, 4.205, 18.743], [-0.543, 1.502, 18.529], [-14.29, 0.934, 19.335], [-0.224, 4.578, 17.804], [-3.27, 2.842, 18.8], [-2.392, -0.781, 19.509]]}}, {"contact_face": "(211)", "contact_strains_percent": [1.0, -1.2], "area_angstrom2": 113.1, "formula": "Cd50In54S59", "electron_barrier_eV": 0.13, "hole_barrier_eV": 2.03, "interface_energy_J_per_m2": -0.02, "k_mesh": [4, 2, 1], "largest_force_eV_per_angstrom": 0.064, "relaxation_settled": true, "thickest_mixed_layer_angstrom": 2.7, "contact_atoms": 54, "contact_atoms_over_3.6_angstrom_from_the_semiconductors": 33, "structure_from_the_learned_potential": {"lattice_angstrom": [[0.0, 6.778, 0.0], [-16.681, 0.0, 0.0], [0.487, -2.865, 37.999]], "species": ["In", "In", "In", "In", "In", "In", "In", "In", "In", "In", "In", "S", "In", "In", "In", "In", "In", "S", "Cd", "S", "In", "In", "S", "S", "S", "Cd", "S", "S", "Cd", "Cd", "Cd", "S", "Cd", "S", "S", "Cd", "Cd", "S", "S", "S", "Cd", "Cd", "Cd", "S", "Cd", "S", "Cd", "S", "Cd", "S", "Cd", "S", "Cd", "S", "Cd", "S", "Cd", "S", "Cd", "S", "Cd", "S", "Cd", "S", "Cd", "S", "Cd", "S", "Cd", "S", "Cd", "S", "Cd", "S", "Cd", "S", "Cd", "S", "Cd", "S", "Cd", "S", "Cd", "S", "Cd", "S", "Cd", "S", "Cd", "S", "Cd", "S", "Cd", "S", "Cd", "S", "Cd", "S", "Cd", "S", "Cd", "S", "Cd", "S", "Cd", "S", "Cd", "Cd", "Cd", "Cd", "S", "S", "S", "S", "S", "S", "Cd", "Cd", "S", "Cd", "S", "Cd", "S", "S", "S", "S", "In", "In", "In", "In", "In", "In", "S", "In", "In", "In", "In", "In", "In", "In", "In", "In", "In", "In", "In", "In", "In", "In", "In", "In", "In", "In", "In", "In", "In", "In", "In", "In", "In", "In", "In", "In", "In"], "cartesian_positions_angstrom": [[-10.431, 3.462, -16.884], [-10.953, 6.624, -17.262], [-16.414, 5.856, -16.783], [-5.065, 1.266, -16.642], [-16.374, 2.667, -16.766], [-2.732, 5.764, -15.679], [-6.638, 5.736, -15.25], [-13.564, 5.773, -15.635], [-1.05, 3.813, -14.108], [-0.684, 0.849, -14.39], [-3.627, 1.363, -14.066], [-10.759, 2.963, -14.359], [-10.861, 0.318, -14.3], [-14.52, 1.026, -13.8], [-8.012, 3.174, -14.078], [-4.556, 4.055, -14.026], [-13.237, 3.603, -13.785], [-8.221, 0.474, -13.764], [-16.591, 6.854, -11.639], [-0.024, 4.255, -11.595], [-4.123, 0.186, -11.583], [-12.422, 0.083, -11.737], [-8.324, 4.06, -11.462], [-4.194, 4.39, -11.383], [-12.582, 4.287, -11.347], [-8.274, 6.613, -11.3], [-14.513, 0.816, -10.23], [-2.008, 0.859, -10.238], [-2.036, 3.45, -10.255], [-10.434, 3.34, -10.252], [-14.719, 3.384, -10.214], [-6.178, 0.807, -10.17], [-6.257, 3.397, -10.167], [-10.421, 0.761, -10.215], [-2.088, 4.222, -7.848], [-2.06, 6.774, -7.813], [-14.587, -0.014, -7.8], [-10.443, 4.177, -7.852], [-14.626, 4.212, -7.83], [-6.263, 4.196, -7.782], [-6.224, 6.741, -7.73], [-10.45, 6.725, -7.77], [-8.374, 3.375, -6.592], [-8.346, 0.816, -6.644], [-4.152, 3.392, -6.596], [-4.135, 0.837, -6.624], [-16.7, 3.394, -6.596], [-16.669, 0.838, -6.633], [-12.535, 3.394, -6.606], [-12.512, 0.836, -6.621], [-4.17, 0.003, -4.214], [-4.17, 4.226, -4.214], [-16.681, 0.003, -4.214], [-16.681, 4.226, -4.214], [-12.511, 0.003, -4.214], [-12.511, 4.226, -4.214], [-8.341, 0.003, -4.214], [-8.341, 4.226, -4.214], [-6.256, 3.392, -3.01], [-6.256, 0.837, -3.01], [-2.085, 3.392, -3.01], [-2.085, 0.837, -3.01], [-14.596, 3.392, -3.01], [-14.596, 0.837, -3.01], [-10.426, 3.392, -3.01], [-10.426, 0.837, -3.01], [-2.085, 0.003, -0.602], [-2.085, 4.226, -0.602], [-14.596, 0.003, -0.602], [-14.596, 4.226, -0.602], [-10.426, 0.003, -0.602], [-10.426, 4.226, -0.602], [-6.256, 0.003, -0.602], [-6.256, 4.226, -0.602], [-4.17, 3.392, 0.602], [-4.17, 0.837, 0.602], [-16.681, 3.392, 0.602], [-16.681, 0.837, 0.602], [-12.511, 3.392, 0.602], [-12.511, 0.837, 0.602], [-8.341, 3.392, 0.602], [-8.341, 0.837, 0.602], [-16.681, 0.003, 3.01], [-16.681, 4.226, 3.01], [-12.511, 0.003, 3.01], [-12.511, 4.226, 3.01], [-8.341, 0.003, 3.01], [-8.341, 4.226, 3.01], [-4.17, 0.003, 3.01], [-4.17, 4.226, 3.01], [-2.085, 3.392, 4.214], [-2.085, 0.837, 4.214], [-14.596, 3.392, 4.214], [-14.596, 0.837, 4.214], [-10.426, 3.392, 4.214], [-10.426, 0.837, 4.214], [-6.256, 3.392, 4.214], [-6.256, 0.837, 4.214], [-14.563, -0.008, 6.6], [-14.552, 4.207, 6.643], [-10.442, -0.01, 6.598], [-10.402, 4.207, 6.656], [-6.291, -0.0, 6.591], [-6.266, 4.225, 6.625], [-2.094, -0.006, 6.584], [-2.076, 4.219, 6.62], [0.02, 3.332, 7.703], [-4.176, 3.361, 7.732], [-12.469, 3.343, 7.828], [-8.313, 3.397, 7.88], [-12.504, 0.792, 7.882], [-8.36, 0.844, 7.804], [-4.185, 0.821, 7.784], [-16.681, 0.795, 7.8], [-4.134, 4.235, 10.154], [-0.07, 4.201, 10.147], [-8.365, 0.017, 10.178], [-12.465, -0.004, 10.298], [-8.298, 4.217, 10.297], [-4.203, 0.058, 10.183], [-12.537, 4.166, 10.274], [-0.095, 0.035, 10.206], [-10.384, 0.727, 11.573], [-14.667, 0.911, 11.355], [-2.152, 0.894, 11.449], [-6.278, 0.998, 11.373], [-2.113, 3.454, 11.588], [-14.683, 3.524, 11.556], [-6.24, 3.589, 11.647], [-10.623, 3.337, 12.106], [-9.746, 5.716, 13.731], [-5.3, 4.682, 14.128], [-12.552, 2.329, 13.914], [-14.412, 0.509, 14.002], [-3.345, 0.506, 14.069], [-14.273, 4.349, 14.231], [-2.261, 4.44, 14.197], [-8.176, 2.967, 14.854], [-7.066, 0.293, 13.88], [-16.571, 2.732, 15.205], [-0.451, 6.553, 15.238], [-5.233, 2.18, 15.787], [-11.977, 5.562, 15.792], [-10.7, 1.559, 15.634], [-5.567, -0.794, 16.851], [-7.955, 0.984, 17.605], [-8.016, 4.251, 17.606], [-14.368, 3.894, 17.229], [-2.482, 3.22, 16.874], [-13.762, 0.829, 17.321], [-2.74, 0.152, 17.39], [-10.476, -0.656, 18.408], [-11.486, 3.182, 17.968], [-16.658, 2.146, 18.394], [-5.146, 0.8, 19.585], [-16.401, 5.878, 18.13], [-4.931, 3.65, 18.69], [-13.576, 4.895, 20.053], [-12.75, 1.029, 20.114], [-2.16, 0.62, 20.373], [-7.546, -1.136, 20.482], [-1.938, 4.399, 19.684], [-7.697, 2.478, 20.295]]}, "structure_relaxed_in_r2scan": {"lattice_angstrom": [[0.0, 6.778, 0.0], [-16.681, 0.0, 0.0], [0.749, -2.619, 38.02]], "species": ["In", "In", "In", "In", "In", "In", "In", "In", "In", "In", "In", "S", "In", "In", "In", "In", "In", "S", "Cd", "S", "In", "In", "S", "S", "S", "Cd", "S", "S", "Cd", "Cd", "Cd", "S", "Cd", "S", "S", "Cd", "Cd", "S", "S", "S", "Cd", "Cd", "Cd", "S", "Cd", "S", "Cd", "S", "Cd", "S", "Cd", "S", "Cd", "S", "Cd", "S", "Cd", "S", "Cd", "S", "Cd", "S", "Cd", "S", "Cd", "S", "Cd", "S", "Cd", "S", "Cd", "S", "Cd", "S", "Cd", "S", "Cd", "S", "Cd", "S", "Cd", "S", "Cd", "S", "Cd", "S", "Cd", "S", "Cd", "S", "Cd", "S", "Cd", "S", "Cd", "S", "Cd", "S", "Cd", "S", "Cd", "S", "Cd", "S", "Cd", "S", "Cd", "Cd", "Cd", "Cd", "S", "S", "S", "S", "S", "S", "Cd", "Cd", "S", "Cd", "S", "Cd", "S", "S", "S", "S", "In", "In", "In", "In", "In", "In", "S", "In", "In", "In", "In", "In", "In", "In", "In", "In", "In", "In", "In", "In", "In", "In", "In", "In", "In", "In", "In", "In", "In", "In", "In", "In", "In", "In", "In", "In", "In"], "cartesian_positions_angstrom": [[-10.442, 3.116, -16.879], [-11.039, 6.534, -17.347], [-16.451, 5.767, -16.721], [-5.11, 1.174, -16.648], [-16.049, 2.731, -16.603], [-2.751, 5.82, -15.731], [-6.687, 5.628, -15.379], [-13.565, 5.735, -15.614], [-0.909, 3.926, -14.077], [-0.664, 0.907, -14.515], [-3.583, 1.423, -14.123], [-10.704, 2.836, -14.3], [-10.712, 0.178, -14.298], [-14.5, 1.096, -13.901], [-8.039, 3.246, -13.961], [-4.477, 4.118, -14.067], [-13.117, 3.615, -13.728], [-8.09, 0.528, -13.808], [-16.607, 6.944, -11.705], [-0.016, 4.33, -11.518], [-4.137, 0.221, -11.623], [-12.488, 0.181, -11.758], [-8.332, 4.115, -11.405], [-4.198, 4.419, -11.375], [-12.578, 4.357, -11.296], [-8.269, 6.678, -11.351], [-14.562, 0.857, -10.206], [-2.026, 0.898, -10.253], [-2.056, 3.477, -10.272], [-10.451, 3.355, -10.25], [-14.709, 3.413, -10.201], [-6.184, 0.844, -10.17], [-6.236, 3.421, -10.172], [-10.425, 0.789, -10.24], [-2.09, 4.243, -7.84], [-2.062, 6.795, -7.86], [-14.607, 0.004, -7.817], [-10.442, 4.196, -7.834], [-14.622, 4.232, -7.796], [-6.262, 4.221, -7.77], [-6.225, 6.767, -7.759], [-10.449, 6.746, -7.815], [-8.368, 3.372, -6.611], [-8.351, 0.82, -6.63], [-4.151, 3.393, -6.615], [-4.134, 0.843, -6.613], [-16.707, 3.394, -6.614], [-16.686, 0.845, -6.612], [-12.529, 3.385, -6.62], [-12.514, 0.832, -6.616], [-4.17, 0.003, -4.214], [-4.17, 4.226, -4.214], [-16.681, 0.003, -4.214], [-16.681, 4.226, -4.214], [-12.511, 0.003, -4.214], [-12.511, 4.226, -4.214], [-8.341, 0.003, -4.214], [-8.341, 4.226, -4.214], [-6.256, 3.392, -3.01], [-6.256, 0.837, -3.01], [-2.085, 3.392, -3.01], [-2.085, 0.837, -3.01], [-14.596, 3.392, -3.01], [-14.596, 0.837, -3.01], [-10.426, 3.392, -3.01], [-10.426, 0.837, -3.01], [-2.085, 0.003, -0.602], [-2.085, 4.226, -0.602], [-14.596, 0.003, -0.602], [-14.596, 4.226, -0.602], [-10.426, 0.003, -0.602], [-10.426, 4.226, -0.602], [-6.256, 0.003, -0.602], [-6.256, 4.226, -0.602], [-4.17, 3.392, 0.602], [-4.17, 0.837, 0.602], [-16.681, 3.392, 0.602], [-16.681, 0.837, 0.602], [-12.511, 3.392, 0.602], [-12.511, 0.837, 0.602], [-8.341, 3.392, 0.602], [-8.341, 0.837, 0.602], [-16.681, 0.003, 3.01], [-16.681, 4.226, 3.01], [-12.511, 0.003, 3.01], [-12.511, 4.226, 3.01], [-8.341, 0.003, 3.01], [-8.341, 4.226, 3.01], [-4.17, 0.003, 3.01], [-4.17, 4.226, 3.01], [-2.085, 3.392, 4.214], [-2.085, 0.837, 4.214], [-14.596, 3.392, 4.214], [-14.596, 0.837, 4.214], [-10.426, 3.392, 4.214], [-10.426, 0.837, 4.214], [-6.256, 3.392, 4.214], [-6.256, 0.837, 4.214], [-14.586, -0.013, 6.622], [-14.571, 4.207, 6.63], [-10.456, -0.021, 6.612], [-10.42, 4.205, 6.638], [-6.279, -0.012, 6.606], [-6.27, 4.22, 6.611], [-2.104, -0.01, 6.603], [-2.094, 4.221, 6.601], [-0.002, 3.347, 7.736], [-4.183, 3.366, 7.768], [-12.486, 3.36, 7.862], [-8.328, 3.392, 7.88], [-12.518, 0.805, 7.857], [-8.364, 0.84, 7.77], [-4.189, 0.824, 7.79], [-16.699, 0.809, 7.795], [-4.165, 4.238, 10.165], [-0.122, 4.225, 10.149], [-8.372, -0.001, 10.154], [-12.512, 0.001, 10.291], [-8.324, 4.214, 10.272], [-4.221, 0.05, 10.21], [-12.529, 4.186, 10.285], [-0.133, 0.044, 10.223], [-10.406, 0.789, 11.485], [-14.698, 0.95, 11.307], [-2.182, 0.909, 11.46], [-6.316, 0.973, 11.35], [-2.146, 3.488, 11.64], [-14.7, 3.553, 11.526], [-6.276, 3.566, 11.656], [-10.593, 3.378, 12.133], [-9.833, 5.942, 13.614], [-5.323, 4.672, 14.139], [-12.584, 2.342, 13.814], [-14.525, 0.598, 13.98], [-3.242, 0.576, 14.127], [-14.323, 4.388, 14.201], [-2.336, 4.367, 14.336], [-8.345, 2.875, 14.878], [-7.026, 0.279, 13.884], [-16.539, 2.626, 15.264], [-0.584, 6.435, 15.583], [-5.327, 2.21, 15.806], [-11.905, 5.501, 15.755], [-10.94, 1.655, 15.705], [-5.736, -0.742, 16.797], [-8.031, 1.006, 17.579], [-8.118, 4.239, 17.579], [-14.424, 4.034, 17.172], [-2.422, 2.745, 16.843], [-13.63, 0.865, 17.425], [-2.923, -0.166, 17.671], [-10.546, -0.513, 18.37], [-11.572, 3.321, 17.99], [-16.446, 2.232, 18.459], [-5.002, 0.948, 19.688], [-16.216, 6.009, 18.425], [-4.82, 3.76, 18.605], [-13.412, 4.923, 20.009], [-12.473, 1.104, 20.24], [-1.785, 0.656, 20.46], [-7.325, -1.175, 20.31], [-1.831, 4.275, 19.509], [-7.62, 2.423, 20.264]]}}], "notes_on_the_results": {"notes": ["in cells 1, 2, 3 and 4 the two interfaces together are rich in the semiconductor's anions, as the search could choose among a face's endings and add atoms; a real contact with fewer to draw on could have another barrier", "at electron barriers under 0.18 eV the Fermi level is inside r²SCAN's own conduction band, whose electrons may hold the barrier up", "in all of its cells the two crystals have mixed, so the interface isn't abrupt: the barrier there is that of the mixed layer found, and not of the contact's own crystal and face, and the interface energy includes the heat of that reaction, as far as this thin cell and short search let it go", "the search could add or remove atoms at the chemical potentials given, as if from a reservoir, and the interface energy includes what that gained; had the two crystals been their only source, with pure elements left over, the same cells would give 0.51 J/m², or less if those elements reacted in turn", "in cells 2, 3 and 4 the thin contact has sheared, changed its structure or lost its order, as most atoms in its middle have left its crystal's sites, and the interface energy includes what that gained", "the learned potential has this contact's own cell up to 4% from r²SCAN's, so its choice of cells, and the strain energy that the interface energy rests on, are less sure", "the calculated gap is 0.2 to 0.4 eV narrower than the measured one"]}, "run_times": ["structure search with the learned potential PET-MAD, 8 runs (123 to 176 atoms): 424 to 789 s each on 16 vCPUs (Intel Xeon).", "r²SCAN relaxation in our DFT code, 4 runs (123 to 165 atoms): 164 to 487 s each on 16 vCPUs (AMD EPYC, Intel Xeon).", "r²SCAN single point in our DFT code (127 atoms): 859 s on 16 vCPUs (AMD EPYC).", "r²SCAN single point in our DFT code (123 atoms): 85 s on 16 vCPUs (AMD EPYC).", "r²SCAN single point in our DFT code, 2 runs (163 to 165 atoms): 102 s each on 60 vCPUs (AMD EPYC, Intel Xeon)."]}